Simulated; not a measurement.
{"formula": "Ba2TiGe2O8", "space_group": "P4bm", "property": "relaxed structure and ground state", "method": {"name": "r²SCAN+D3", "program": "dft", "in_general": "The crystal is relaxed with density functional theory in a plane-wave PAW code, using r²SCAN+D3, with spin. That is r²SCAN, a meta-GGA functional, with the D3(BJ) correction for dispersion forces. DFT starts from a learned potential's guess (PET-MAD or PET-OMat) where that lies near the starting structure, and from the starting structure too where the guess goes far. A few collinear magnetic orders are tried wherever a moment survives, and the relaxation keeps the starting symmetry unless such an order lowers it. All this is at 0 K, for perfectly ordered crystals, without zero-point energy, spin–orbit coupling or a Hubbard U. D3 adds an attraction between pairs of atoms, whose strength goes by their elements and their numbers of neighbours. It is used with Becke–Johnson damping and without its three-body term. D4 has one, but its pair terms differ too, since they depend on charges and have other fitted numbers. In the binding between layers, chains or molecules, that difference outweighed the triples in about half of 38 crystals that we compared. For some elements the pairs' strength can change abruptly with the number of neighbours, which put steps of up to 75 meV per atom in the energies of their measured crystals as we scaled the cells. Such steps turned up with Cr, Mn, Fe, Co, Ni, Ge, Mo, Tc, Ru, Pd, In, Sn, W, Re, Tl and Pb, though seldom with some of them."}, "notes": ["The dispersion term of r²SCAN+D3 can change abruptly with an atom's number of neighbours. As we scaled measured crystals' cells, this put steps of up to 5 meV per atom in the energies of some with Ge. We didn't check this crystal or its elements' references for such a step. One could make its cell and energy wrong."], "values": {"volume_Å3_per_atom": 15.65, "density_g_per_cm3": 4.86, "formation_energy_eV_per_atom": -2.723, "band_gap_eV": 4.53, "least_direct_gap_eV": 4.58, "magnetic_order": "none"}, "structure": {"cell": {"a": 8.742, "c": 5.324}, "sites": [["Ba", "4c", 0.172, 0.672, 0], ["Ti", "2a", 0, 0, 0.4445], ["Ge", "4c", 0.3682, 0.8682, 0.4799], ["O", "2a", 0, 0, 0.7614], ["O", "2b", 0.5, 0, 0.3417], ["O", "4c", 0.3733, 0.8733, 0.8007], ["O", "8d", 0.0806, 0.1983, 0.3305]], "relaxed_in": "r²SCAN+D3", "starting_structure": "a measured one from the Crystallography Open Database", "before_relaxation": {"space_group": "Cmm2", "cell": {"a": 12.292, "b": 12.31, "c": 5.366}, "sites": [["Ba", "4d", 0.1723, 0, 0], ["Ba", "4e", 0, 0.3277, 0.0007], ["Ti", "4c", 0.25, 0.25, 0.5377], ["Ge", "4d", 0.3695, 0, 0.5037], ["Ge", "4e", 0, 0.1325, 0.5142], ["O", "2a", 0, 0, 0.6548], ["O", "2b", 0, 0.5, 0.6348], ["O", "4c", 0.25, 0.25, 0.2177], ["O", "4d", 0.3734, 0, 0.189], ["O", "4e", 0, 0.1246, 0.1925], ["O", "8f", 0.1143, 0.1914, 0.6548], ["O", "8f", 0.1922, 0.3924, 0.6368]]}}, "measured": ["Measured at an unlisted temperature, in space group Cmm2: a = 12.292 Å, b = 12.310 Å and c = 5.366 Å (Nippon Kagaku Kaishi, page 1557, 1981; COD 1535735). The relaxed volume is 0.2% larger. The relaxed crystal is more symmetric than the measured one: its cell's shape differs by strains of up to 0.9%, and its atoms are displaced by up to 0.11 Å."], "notes_on_the_results": {"notes": ["Relaxed Ba₂TiGe₂O₈: space group P4bm, 26 atoms in the primitive cell, 15.65 Å³ per atom, 4.86 g/cm³", "The crystal began in space group Cmm2 with 26 atoms in the primitive cell, and ended within 0.03 Å of this higher symmetry.", "Neighbours: Ba has 10 O (8 at 2.71 to 3.04 and 2 at 3.48 Å) [3 more O at 4.10 to 4.18 Å]. Ti has 5 O (1 at 1.69 and 4 at 1.97 Å) [TiO₅ square pyramid]. Ge has 4 O (1 at 1.71, 2 at 1.74 and 1 at 1.79 Å) [GeO₄ tetrahedron, angles 101 to 118°]. O1 has 1 Ti at 1.69 Å and 4 Ba at 3.48 Å. O2 has 2 Ge at 1.79 Å (131° apart) and 2 Ba at 2.80 Å. O3 has 1 Ge at 1.71 Å and 3 Ba (1 at 2.71 and 2 at 2.85 Å). O4 has 1 Ge at 1.74 Å, 1 Ti at 1.97 Å (Ge–O–Ti 135°) and 2 Ba at 2.80 and 3.04 Å. The shortest Ge–Ge distance is 3.26 Å, Ti–Ge 3.42 Å and Ba–Ge 3.52 Å.", "DFT ends in this structure both from the starting structure and from a learned potential's guess.", "Formation energy: −2.723 eV per atom, from bcc Ba (space group Im-3m), ω-Ti (space group P6/mmm; r²SCAN+D3 puts this form 22 meV per atom lower than hcp Ti), Ge (space group Fd-3m) and O₂ molecules.", "Magnetism: no moments survive from a start with parallel spins.", "Band gap (r²SCAN+D3): 4.53 eV, indirect, from a point near k = (0.25, 0.25, 0) to Γ. At their nearest, the two edges' k-points lie 0.25 Å⁻¹ apart. The least direct gap is 4.58 eV, at a point near k = (0.08, 0.08, 0). Here k is in the reciprocal axes of the conventional cell."]}, "run_times": {"this_calculation": ["r²SCAN+D3 single point, 2 runs (26 atoms, 24 k-points, spin-polarised): 44 to 71 s each on 4 vCPUs (Intel Xeon).", "r²SCAN+D3 relaxation, 2 runs (26 atoms): 18 s (24 k-points, 7 steps) and 18 s (90 k-points, 2 steps) on 16 vCPUs (Intel Xeon).", "r²SCAN+D3 relaxation (26 atoms, 16 k-points, 5 steps): 40 s on 4 vCPUs (Intel Xeon).", "r²SCAN+D3 single point with band energies, 2 runs (26 atoms, 24 k-points): 18 s (bands at 34 k-points) and 31 s (bands at 56 k-points) on 16 vCPUs (Intel Xeon).", "s-dftd3, D3 dispersion energies at several volumes (26 atoms): 1 s on 4 vCPUs (AMD EPYC).", "Together these used 33 vCPU-minutes."]}}